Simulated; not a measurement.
{"formula": "Tl2MnCr2Te6", "space_group": "C2/m", "property": "relaxed structure and formation energy", "method": {"name": "r²SCAN+rVV10", "program": "our DFT code"}, "notes": ["A learned potential took the relaxation's first steps, and DFT finished it. No distortion of lower symmetry was looked for, except any that an order of spins or orbitals brings, so the crystal may be unstable against one.", "The values with spin–orbit coupling rest on a further run, with no atom moved and the spins started along c. All the others leave it out. In our tests on six compounds, our DFT code and VASP differed by 0.01 eV per atom on average in the coupling's effect on the formation energy.", "The hull is built from a list of measured and predicted phases of these elements, in the same method. Most of those were relaxed by a learned potential and then loosely by DFT, which in a few left the potential's cell as it was.", "In our tests the cohesive energies of 22 transition metals missed by 0.4 eV per atom on average, and a compound carries its elements' errors in proportion.", "Without spin–orbit coupling, which lowers free atoms of Tl, Pb, Bi and Po, the cohesive energy is too high.", "The states at the Fermi level are averaged over about 0.1 eV.", "A label such as Te1 counts that element's sites, in the structure's order.", "Our list of phases has no other structure of this formula, so none was compared.", "r²SCAN+rVV10 can give a metal moments that are too large, or that the real one lacks, and can choose the wrong order."], "structure": {"cell": {"a": 6.955, "b": 12.098, "c": 8.058, "beta": 107.11}, "sites": [["Tl", "4g", 0, 0.1676, 0], ["Mn", "2c", 0, 0, 0.5], ["Cr", "4h", 0, 0.3293, 0.5], ["Te", "4i", 0.2709, 0, 0.3113], ["Te", "8j", 0.2352, 0.1667, 0.694]], "relaxed_in": "r²SCAN+rVV10", "before_relaxation": {"source": "a calculated one from the Alexandria database", "space_group": "C2/m", "cell": {"a": 6.948, "b": 12.062, "c": 8.308, "beta": 106.38}, "sites": [["Tl", "4g", 0, 0.1681, 0], ["Mn", "2c", 0, 0, 0.5], ["Cr", "4h", 0, 0.3301, 0.5], ["Te", "4i", 0.2703, 0, 0.317], ["Te", "8j", 0.2306, 0.1663, 0.6868]]}}, "values": {"formation_energy_eV_per_atom": -0.404, "energy_above_hull_meV_per_atom": 22, "cohesive_energy_eV_per_atom": 3.19, "band_gap_eV": 0.0, "states_at_fermi_level_per_eV_per_atom": 0.36, "unenhanced_sommerfeld_coefficient_mJ_per_K2_per_mol_of_atoms": 0.85, "density_g_per_cm3": 6.83, "volume_Å3_per_atom": 29.45, "magnetic_order": "ferromagnetic", "kind_of_order_is_decided_in_this_method": true, "net_moment_μB_per_formula_unit": 9.29, "formation_energy_with_spin_orbit_eV_per_atom": -0.385, "band_gap_with_spin_orbit_eV": 0.0, "states_at_fermi_level_with_spin_orbit_per_eV_per_atom": 0.37, "dimensions_of_bonding": 3, "is_polar": false, "nearest_neighbours_Å": {"Cr–Te": 2.74, "Mn–Te": 2.75, "Tl–Te": 3.29}, "neighbours": {"Tl": "6 Te (2 at 3.29 and 4 at 3.34 Å)", "Mn": "6 Te (2 at 2.75 and 4 at 2.77 Å) [MnTe₆ octahedron, angles 86 to 94°]", "Cr": "6 Te (4 at 2.74 and 2 at 2.77 Å) [CrTe₆ octahedron, angles 84 to 94°]", "Te1": "1 Mn at 2.75 Å, 2 Cr at 2.77 Å and 2 Tl at 3.34 Å", "Te2": "2 Cr at 2.74 Å, 1 Mn at 2.77 Å and 2 Tl at 3.29 and 3.34 Å"}, "shortest_distances_of_other_pairs_Å": {"Cr–Cr": 3.97, "Mn–Cr": 3.98}, "lowest_mixture_of_other_formulas": [{"formula": "TlCrTe2", "space_group": "P-3m1", "share_of_atoms": 0.606, "formation_energy_eV_per_atom": -0.432, "structure_is_from": "the Materials Project"}, {"formula": "Mn2CrTe6", "space_group": "P-31m", "share_of_atoms": 0.273, "formation_energy_eV_per_atom": -0.409, "structure_is_from": "Alexandria"}, {"formula": "TlMnTe2", "space_group": "R-3m", "share_of_atoms": 0.121, "formation_energy_eV_per_atom": -0.436, "structure_is_from": "Alexandria"}], "energy_above_that_mixture_meV_per_atom": 22}, "notes_on_the_results": {"notes": ["Through its 6 Te, Tl shares edges with 3 Tl, 2 Mn and 4 Cr, and corners with 2 Mn and 4 Cr. Through its 6 Te, Mn shares edges with 4 Tl and 6 Cr, and corners with 4 Tl. Through its 6 Te, Cr shares edges with 4 Tl, 3 Mn and 3 Cr, and corners with 4 Tl.", "The formation energy is relative to hcp Tl, antiferromagnetic δ-Mn (lower in r²SCAN+rVV10 than its usual form), antiferromagnetic bcc Cr and trigonal Te."], "on_the_method": {"known_error": "On compounds with a large volume per atom in our tests, it missed measured formation enthalpies by 0.06 eV per atom and volumes by 1.7% on average. Its competing phases and elements may have used any of our builds. Put on one zero, their energies agreed within 0.13 meV per atom in nine of ten, but about one magnetic run in fifty ended in another state."}}, "run_times": {"relaxation_and_ground_state": ["The learned potential PET-OMat, first guess at the structure, which DFT may not use (11 atoms): 7 s on 4 vCPUs (AMD EPYC).", "Our DFT code, r²SCAN+rVV10 single point (11 atoms, 30 k-points, spin-polarised): 37 s on 4 vCPUs (Intel Xeon).", "Our DFT code, r²SCAN+rVV10 single point, 15 runs (spin-polarised, light settings): from 11 s (11 atoms, 100 k-points) to 62 s (44 atoms, 25 k-points) on 16 vCPUs (Intel Xeon), summing to 6.3 min.", "Our DFT code, r²SCAN+rVV10 relaxation, 6 runs (spin-polarised): from 48 s (11 atoms, 294 k-points, 4 steps) to 3.1 min (44 atoms, 80 k-points, 5 steps) on 16 vCPUs (Intel Xeon), summing to 9.2 min.", "Our DFT code, r²SCAN+rVV10 single point with band energies (11 atoms, 320 k-points, bands at 205 k-points, spin-polarised): 80 s on 16 vCPUs (Intel Xeon).", "Our DFT code, r²SCAN+rVV10 single point with density of states (11 atoms, 80 k-points, 640-point k-mesh for the density of states, spin-polarised): 32 s on 16 vCPUs (Intel Xeon).", "Our DFT code, r²SCAN+rVV10+SOC single point with density of states (11 atoms, 80 k-points, 640-point k-mesh for the density of states): 5.2 min on 16 vCPUs (Intel Xeon).", "Together these used 6.1 vCPU-hours."]}}